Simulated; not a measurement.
{"formula": "Ba2ReO5", "space_group": "Pnma", "property": "band gap", "method": {"name": "HSE06, without phonons or spin–orbit coupling", "program": "dft", "known_error": "In our one test on a magnet of a 4d or 5d metal HSE06's gap was about 2 eV wider than the measured one, and in 44 magnetic insulators of 3d metals it missed by 0.7 eV on average."}, "notes": ["HSE06's band edges were sought on its k-mesh, at points where the ground state's bands lie at or near their edges, and where its own levels pointed to a narrower gap. So a place that symmetry doesn't fix is usually taken from those bands, and is only rough.", "Spin–orbit coupling, which is left out, may change this gap.", "An atomic sphere holds only a third to three quarters of a 4d or 5d ion's spin.", "Coordinates of k are in the reciprocal axes of the conventional cell.", "The remaining notes are on the crystal's structure and ground state.", "The magnetic orders were compared without spin–orbit coupling, which is strong on Re, and can change which is lowest.", "r²SCAN can choose the wrong magnetic order, or give one to a crystal that really has none."], "caution": "Some of these results are doubtful; see the notes after them.", "values": {"band_gap_eV": 1.34, "gap_type": "indirect", "valence_top_at": "near k = (0.42, 0.5, 0.46)", "conduction_bottom_at": "zone-boundary point k = (0, 0.5, 0.5)", "least_direct_gap_eV": 1.4, "least_direct_gap_at": "zone-boundary point k = (0, 0.5, 0.5)", "band_gap_with_spin_orbit_eV": null, "sizes_of_the_largest_moments_within_atomic_spheres_μB": {"Re": 0.37}}, "structure": {"cell": {"a": 7.31, "b": 5.817, "c": 11.452}, "sites": [["Ba", "4c", 0.0315, 0.25, 0.2106], ["Ba", "4c", 0.3313, 0.25, 0.9224], ["Re", "4c", 0.3261, 0.25, 0.5646], ["O", "4a", 0, 0, 0], ["O", "4c", 0.226, 0.25, 0.4123], ["O", "4c", 0.4765, 0.25, 0.69], ["O", "8d", 0.1702, 0.0139, 0.6167]], "relaxed_in": "r²SCAN", "starting_structure": "a measured one from the Crystallography Open Database"}, "ground_state": {"method": "r²SCAN", "program": "dft", "energy_above_hull_meV_per_atom": 0, "band_gap_eV": 0.13, "band_gap_with_spin_orbit_eV": 0.1, "magnetic_order": "antiferromagnetic"}, "notes_on_the_results": {"notes": ["HSE06 can hold up moments and open a false gap in a compound of a 4d or 5d metal that is really a metal, as many ruthenates and molybdates are.", "HSE06 with spin–orbit coupling isn't set up here for magnets. The change that the coupling makes in r²SCAN would leave a gap of 1.32 eV, but what it does to this partly filled shell there needn't hold in HSE06.", "The remaining notes are on the crystal's structure and ground state.", "Against the structure on which the magnetic orders were first compared, the lowest one's relaxation strains the crystal by up to 2.0% and shifts atoms by up to 0.07 Å."]}, "run_times": {"this_property": ["HSE06 single point with band energies, 2 runs (32 atoms, 18 k-points, spin-polarised): 3.4 min (bands at 5 k-points) and 3.6 min (bands at 7 k-points) on 16 vCPUs (AMD EPYC)."]}}